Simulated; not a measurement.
{"formula": "Ti2Ir3In2", "space_group": "R-3m", "property": "electron–phonon coupling and superconductivity", "method": {"name": "Harmonic phonons and their coupling to the electrons by linear response in r²SCAN, without spin–orbit coupling, and then the isotropic Eliashberg equations, with an assumed μ* of 0.13, the conventional value (arXiv:cond-mat/9604124), which we take at the phonons' root mean square energy", "program": "dft", "known_error": "In our tests on 39 superconductors it gave 0.3 to 5.5 times the measured transition temperature, and typically 1.3 times, on 20 its λ was typically 1.5 times the value inferred from experiment, and a few metals that hardly superconduct, or don't, got transitions of up to 12 K."}, "notes": ["The mesh of phonons stands for a supercell 12 Å wide. The electrons' smearing of 0.4 eV, with which the phonons were calculated, can hide a weak charge-density wave. For the sums over the Fermi surface, the phonons and their coupling were interpolated onto a much denser mesh.", "With an eighth of the points on the mesh for the Fermi surface, λ comes out within 1%. The full mesh's density of states is within 3% of the converged one. The phonons' own mesh wasn't refined. At q = (0, 0, 1.5) and q = (0.5, 0, 0.5) in the reciprocal axes of the cell that is given, where a distortion would double the primitive cell, the phonons are merely interpolated, so an instability there could be missed.", "Spin–orbit coupling is left out, which may matter with Ir.", "A transition temperature of zero means that none was found down to 0.1 K."], "caution": "Some of these results are doubtful; see the notes after them.", "structure": {"cell": {"a": 4.392, "c": 21.775}, "sites": [["Ti", "6c", 0, 0, 0.3795], ["Ir", "3a", 0, 0, 0], ["Ir", "6c", 0, 0, 0.261], ["In", "6c", 0, 0, 0.1298]], "relaxed_in": "r²SCAN", "starting_structure": "a guess, made by putting other elements into another crystal's structure, and relaxing or resizing it with learned potentials"}, "values": {"electron_phonon_coupling_lambda": 0.25, "lambda_by_the_element_that_moves": {"Ti": 0.06, "Ir": 0.12, "In": 0.07}, "three_lowest_branches_share_of_lambda_percent": 33, "most_strongly_coupled_share_of_the_zone_that_gives_half_of_lambda_percent": 35, "superconducting_temperature_K": 0.0, "superconducting_temperature_at_other_mu_star_K": {"0.10": 0, "0.16": 0}, "superconducting_temperature_anisotropic_K": 0.0, "sommerfeld_coefficient_with_phonon_enhancement_mJ_per_K2_per_mol_of_formula_units": 7.8, "states_of_both_spins_at_fermi_level_per_eV_per_atom": 0.38, "plasma_energy_eV": 3.7, "root_mean_square_fermi_speed_1e6_m_per_s": 0.48, "coupling_weighted_logarithmic_mean_phonon_energy_meV": 14, "coupling_weighted_root_mean_square_phonon_energy_meV": 19, "lambda_times_mean_square_phonon_energy_meV2": 93, "phonon_energy_below_which_half_of_lambda_lies_meV": 14, "highest_phonon_energy_meV": 40}, "ground_state": {"method": "r²SCAN", "program": "dft", "energy_above_hull_meV_per_atom": 0, "magnetic_order": "none"}, "notes_on_the_results": {"notes": ["The density of states is averaged over much less than 0.1 eV, and a mean over that range differs from it."]}, "run_times": {"this_property": ["r²SCAN single point, 2 runs (7 atoms): 7 s (108 k-points) and 26 s (864 k-points) on 4 vCPUs (Intel Xeon).", "r²SCAN relaxation (7 atoms, 338 k-points, 2 steps): 15 s on 4 vCPUs (Intel Xeon).", "r²SCAN DFPT electron–phonon coupling with its ground state, Boltzmann resistivity and Eliashberg equations (7 atoms, 432 k-points, 16-point q-mesh, 8,192-point fine k- and q-mesh): 8.9 min on 60 vCPUs (Intel Xeon).", "Together these used 9.0 vCPU-hours."]}}